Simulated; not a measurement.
{"material": "amorphous B₂Ca₂O₅ on GaN", "family": "amorphous insulators on GaN and silicon carbide", "design": {"channel": "GaN", "host": "Ca", "guest": "B", "share": 0.5, "nitrogen": 0}, "what": "one cell of amorphous B₂Ca₂O₅", "formula": "Ca28B28O70", "method": "Quenched from the melt with the learned potential PET-MAD, which also gave the vibrations, and relaxed with its cell in r²SCAN (our DFT code). The gap with vibrations is from one snapshot, so its difference from the gap at rest is noisy. A gap is at Γ. It passes over one filled level for every 20 anions, and up to as many empty ones that are spread over fewer than ten atoms. The optical permittivity is from r²SCAN in VASP.", "check_against_measurements": {"summary": "Barriers for holes were compared with 18 photoemission values from three groups, mostly of simple oxides on GaN. A change of insulator within one group's values was 0.63 eV off, against 1.03 eV for predicting no change, but among the metal oxides alone it was hardly better than predicting no change. Barriers for electrons failed the same check (1.6 eV off, no better than no change), and oxynitrides, the interface's own dipole and the other properties are unchecked.", "properties": {"barrier for holes": {"bar": "missed, with an error in a change of 0.63 eV, where 0.5 was allowed and predicting no change gives 1.03", "least_change_taken_as_resolved": "0.65 eV"}}, "failed": {"barrier for electrons": "an error in a change of 1.63 eV, against a bar of 0.50 and 1.60 for predicting no change"}}, "known_limit": "Against 12 measured cases on GaN and SiC, ten of this method's conduction edges were within about 0.8 eV, as often high as low. MgO's was about 3 eV too low, and that of an oxide of Al and Ti 1.5 eV too high. So a change in the barrier for electrons between insulators was no better than predicting none.", "caveats": ["By our own rule, a cell is partly crystallised if its cations' strongest Bragg peak is over half a perfect crystal's. Glassy ones have 0.15 to 0.4 of it, and some lie between.", "The hybrid's gaps of these glasses can miss those of real films by about 2 eV either way. Silica's is 9.9 eV against a measured 8.9 (Afanas'ev and Stesmans, 2000), and MgO's barriers on GaN are 2.3 eV for holes and 0.1 for electrons, against a measured 1.2 and 2.8 (Supardan and colleagues, 2019)."], "quench_ps": 15.0, "partly_crystallised": false, "density_g_cm3": 2.423, "optical_permittivity_zz": 2.563, "gap_ev": {"r2scan": 4.615, "hse06": 5.695, "dielectric_dependent_pbe0": 7.792, "dielectric_dependent_pbe0_with_vibrations": 7.392}, "cations": {"B": {"anions_around": 2.964, "median_bond_angstrom": 1.373}, "Ca": {"anions_around": 6.179, "median_bond_angstrom": 2.368}}, "largest_force_left_ev_angstrom": 0.043, "structure_from_learned_potential": {"lattice_angstrom": [[12.187, 0.0, 0.0], [0.0, 12.187, 0.0], [0.0, 0.0, 12.187]], "sites_fractional": [["Ca", 0.2635, 0.9184, 0.6654], ["O", 0.4944, 0.7353, 0.4335], ["Ca", 0.8906, 0.7114, 0.2324], ["O", 0.6088, 0.5493, 0.2226], ["B", 0.9503, 0.9859, 0.0874], ["Ca", 0.3207, 0.6521, 0.1296], ["Ca", 0.8078, 0.1243, 0.9053], ["B", 0.5822, 0.2577, 0.765], ["B", 0.1708, 0.4803, 0.8325], ["O", 0.0639, 0.9656, 0.6568], ["O", 0.8573, 0.6891, 0.0534], ["O", 0.3102, 0.7278, 0.7244], ["Ca", 0.4684, 0.4373, 0.5708], ["B", 0.3938, 0.7126, 0.373], ["O", 0.8512, 0.7347, 0.8192], ["B", 0.3461, 0.6651, 0.815], ["O", 0.6034, 0.576, 0.5908], ["Ca", 0.6834, 0.7054, 0.4649], ["O", 0.9666, 0.2977, 0.8662], ["B", 0.1955, 0.455, 0.3307], ["O", 0.9866, 0.1293, 0.3011], ["O", 0.5515, 0.338, 0.4305], ["O", 0.9973, 0.4329, 0.9971], ["B", 0.7529, 0.748, 0.7767], ["O", 0.5581, 0.3514, 0.7079], ["O", 0.0113, 0.4293, 0.5803], ["B", 0.9304, 0.3973, 0.9152], ["O", 0.8193, 0.4111, 0.542], ["O", 0.5073, 0.9618, 0.066], ["O", 0.0317, 0.0541, 0.1268], ["O", 0.33, 0.7989, 0.4241], ["B", 0.4223, 0.2993, 0.0232], ["Ca", 0.922, 0.0807, 0.5867], ["O", 0.4614, 0.3309, 0.9211], ["O", 0.8251, 0.2488, 0.0723], ["O", 0.9975, 0.5468, 0.225], ["B", 0.7541, 0.177, 0.1219], ["Ca", 0.0111, 0.6215, 0.9754], ["O", 0.3165, 0.3087, 0.0552], ["O", 0.2636, 0.3719, 0.3572], ["O", 0.7391, 0.158, 0.2313], ["O", 0.5021, 0.2631, 0.0968], ["B", 0.9254, 0.8031, 0.4401], ["O", 0.7921, 0.1192, 0.4554], ["Ca", 0.5463, 0.0233, 0.6497], ["Ca", 0.1591, 0.3384, 0.5162], ["O", 0.983, 0.7106, 0.4152], ["O", 0.7624, 0.6014, 0.3322], ["Ca", 0.9422, 0.5066, 0.4118], ["O", 0.5161, 0.1677, 0.7603], ["Ca", 0.4393, 0.0228, 0.4124], ["O", 0.9626, 0.8843, 0.5144], ["B", 0.4929, 0.245, 0.4215], ["O", 0.6244, 0.5077, 0.03], ["B", 0.2607, 0.0555, 0.8848], ["B", 0.9893, 0.2175, 0.3822], ["Ca", 0.8086, 0.8507, 0.9845], ["O", 0.3311, 0.0914, 0.6225], ["O", 0.4599, 0.197, 0.3264], ["O", 0.7603, 0.4249, 0.248], ["O", 0.618, 0.025, 0.4573], ["O", 0.8862, 0.9204, 0.1525], ["O", 0.7298, 0.036, 0.6191], ["B", 0.3664, 0.1897, 0.5846], ["B", 0.4506, 0.9085, 0.151], ["O", 0.3168, 0.594, 0.5643], ["O", 0.355, 0.6365, 0.3118], ["B", 0.6433, 0.6171, 0.6847], ["Ca", 0.5532, 0.1063, 0.1902], ["O", 0.233, 0.9482, 0.8534], ["O", 0.8947, 0.3035, 0.6805], ["O", 0.7014, 0.9744, 0.8772], ["Ca", 0.5449, 0.084, 0.9274], ["Ca", 0.1763, 0.6764, 0.4546], ["O", 0.3682, 0.6827, 0.9184], ["B", 0.1015, 0.563, 0.1875], ["B", 0.4255, 0.812, 0.4889], ["B", 0.713, 0.5233, 0.2666], ["O", 0.0672, 0.2419, 0.1599], ["O", 0.0371, 0.1953, 0.4794], ["O", 0.6782, 0.2545, 0.8297], ["O", 0.4644, 0.9507, 0.2541], ["Ca", 0.751, 0.5994, 0.9389], ["O", 0.8369, 0.4466, 0.8814], ["O", 0.1896, 0.4939, 0.221], ["B", 0.0586, 0.8833, 0.5806], ["Ca", 0.7312, 0.4098, 0.7175], ["O", 0.4501, 0.5166, 0.1103], ["B", 0.9384, 0.2478, 0.7682], ["Ca", 0.8265, 0.0088, 0.3111], ["O", 0.526, 0.9186, 0.813], ["O", 0.2084, 0.3838, 0.8347], ["O", 0.1289, 0.6433, 0.1144], ["Ca", 0.3894, 0.3586, 0.2258], ["O", 0.9331, 0.987, 0.9747], ["O", 0.827, 0.8263, 0.3891], ["O", 0.4404, 0.8862, 0.5646], ["O", 0.4617, 0.1845, 0.518], ["O", 0.6818, 0.1281, 0.0484], ["O", 0.3644, 0.0782, 0.9149], ["O", 0.1339, 0.5764, 0.8366], ["O", 0.3234, 0.2905, 0.6092], ["B", 0.7111, 0.0593, 0.511], ["B", 0.3289, 0.6268, 0.6642], ["B", 0.5605, 0.5247, 0.1231], ["O", 0.9401, 0.3142, 0.3543], ["Ca", 0.3404, 0.2426, 0.7995], ["O", 0.6686, 0.786, 0.8505], ["O", 0.3829, 0.8232, 0.1225], ["O", 0.1316, 0.5024, 0.4091], ["O", 0.1423, 0.8139, 0.5669], ["O", 0.6377, 0.5687, 0.7861], ["O", 0.7129, 0.7128, 0.6736], ["O", 0.1839, 0.1385, 0.8763], ["B", 0.6299, 0.8962, 0.8435], ["B", 0.9142, 0.3835, 0.5957], ["O", 0.9392, 0.1378, 0.7665], ["Ca", 0.4826, 0.5115, 0.9015], ["B", 0.0304, 0.1456, 0.1956], ["Ca", 0.0557, 0.009, 0.8351], ["Ca", 0.1427, 0.2826, 0.9961], ["Ca", 0.3888, 0.8769, 0.9429], ["Ca", 0.6573, 0.3263, 0.0032], ["Ca", 0.7469, 0.2938, 0.3862], ["Ca", 0.9291, 0.3718, 0.1724], ["O", 0.3706, 0.5649, 0.7559]]}, "structure_after_r2scan": {"lattice_angstrom": [[11.973, 0.21, -0.097], [0.21, 11.788, 0.141], [-0.097, 0.141, 12.365]], "sites_fractional": [["Ca", 0.2594, 0.9168, 0.6611], ["O", 0.4899, 0.7376, 0.4249], ["Ca", 0.889, 0.7195, 0.228], ["O", 0.6133, 0.589, 0.2021], ["B", 0.9606, 0.9853, 0.1003], ["Ca", 0.3115, 0.6491, 0.1217], ["Ca", 0.8218, 0.1363, 0.9172], ["B", 0.581, 0.2672, 0.7787], ["B", 0.1588, 0.4736, 0.8374], ["O", 0.0519, 0.955, 0.6621], ["O", 0.8399, 0.7121, 0.0548], ["O", 0.2922, 0.724, 0.7193], ["Ca", 0.4649, 0.4433, 0.5728], ["B", 0.387, 0.7394, 0.361], ["O", 0.8646, 0.6565, 0.8035], ["B", 0.3266, 0.6504, 0.8065], ["O", 0.5937, 0.5886, 0.591], ["Ca", 0.6821, 0.6965, 0.4581], ["O", 0.9518, 0.2964, 0.8839], ["B", 0.1971, 0.4548, 0.3276], ["O", 0.9916, 0.1312, 0.3072], ["O", 0.5437, 0.3269, 0.4432], ["O", 0.9929, 0.4388, 0.0043], ["B", 0.7834, 0.7251, 0.7641], ["O", 0.5591, 0.3704, 0.7252], ["O", 0.015, 0.4343, 0.5815], ["B", 0.9158, 0.3989, 0.9356], ["O", 0.8161, 0.4286, 0.5542], ["O", 0.5546, 0.9286, 0.0557], ["O", 0.0407, 0.0615, 0.1318], ["O", 0.3332, 0.8325, 0.417], ["B", 0.4162, 0.2823, 0.0162], ["Ca", 0.9163, 0.0907, 0.598], ["O", 0.4344, 0.3233, 0.9141], ["O", 0.8331, 0.2426, 0.0813], ["O", 0.993, 0.551, 0.227], ["B", 0.7697, 0.1639, 0.1324], ["Ca", 0.9927, 0.6361, 0.9643], ["O", 0.3141, 0.2839, 0.0623], ["O", 0.2656, 0.365, 0.3547], ["O", 0.7425, 0.1623, 0.2392], ["O", 0.5111, 0.2408, 0.0756], ["B", 0.9182, 0.8051, 0.4386], ["O", 0.7872, 0.1309, 0.4608], ["Ca", 0.543, 0.0223, 0.649], ["Ca", 0.1609, 0.3402, 0.5139], ["O", 0.9828, 0.7128, 0.4145], ["O", 0.7653, 0.5837, 0.3282], ["Ca", 0.944, 0.5144, 0.4175], ["O", 0.521, 0.1743, 0.7574], ["Ca", 0.4476, 0.0068, 0.3908], ["O", 0.9529, 0.8924, 0.5076], ["B", 0.4866, 0.2346, 0.419], ["O", 0.5929, 0.5247, 0.0206], ["B", 0.2681, 0.0353, 0.8874], ["B", 0.9871, 0.2208, 0.3869], ["Ca", 0.7678, 0.8919, 0.0295], ["O", 0.3276, 0.0972, 0.6434], ["O", 0.4754, 0.1903, 0.3182], ["O", 0.7333, 0.4228, 0.2155], ["O", 0.6203, 0.0212, 0.4588], ["O", 0.8988, 0.926, 0.1735], ["O", 0.7273, 0.0446, 0.6222], ["B", 0.3601, 0.1891, 0.5855], ["B", 0.4806, 0.8853, 0.133], ["O", 0.3174, 0.607, 0.5523], ["O", 0.3335, 0.6702, 0.3024], ["B", 0.6402, 0.6326, 0.6796], ["Ca", 0.5688, 0.093, 0.185], ["O", 0.2415, 0.9282, 0.8507], ["O", 0.9003, 0.3212, 0.6965], ["O", 0.7134, 0.995, 0.8683], ["Ca", 0.5566, 0.0936, 0.9279], ["Ca", 0.1784, 0.6882, 0.4344], ["O", 0.3629, 0.6635, 0.9053], ["B", 0.0955, 0.5685, 0.1844], ["B", 0.4259, 0.8132, 0.4904], ["B", 0.7061, 0.5305, 0.2485], ["O", 0.0749, 0.2506, 0.1744], ["O", 0.0352, 0.1965, 0.4841], ["O", 0.6692, 0.2611, 0.8555], ["O", 0.4821, 0.9321, 0.2343], ["Ca", 0.7306, 0.6232, 0.946], ["O", 0.8111, 0.443, 0.9179], ["O", 0.1894, 0.498, 0.2193], ["B", 0.0524, 0.8866, 0.574], ["Ca", 0.7361, 0.4285, 0.7346], ["O", 0.4434, 0.5061, 0.1417], ["B", 0.942, 0.2544, 0.7805], ["Ca", 0.8369, 0.0115, 0.3294], ["O", 0.556, 0.9014, 0.7992], ["O", 0.1841, 0.3688, 0.8342], ["O", 0.1154, 0.6507, 0.1092], ["Ca", 0.383, 0.3429, 0.2197], ["O", 0.9397, 0.9783, 0.9906], ["O", 0.8154, 0.8236, 0.389], ["O", 0.4436, 0.8738, 0.5748], ["O", 0.433, 0.1666, 0.4999], ["O", 0.7161, 0.0896, 0.0655], ["O", 0.3759, 0.0565, 0.9119], ["O", 0.1349, 0.5775, 0.8462], ["O", 0.328, 0.2982, 0.6079], ["B", 0.7088, 0.0646, 0.5143], ["B", 0.3159, 0.6271, 0.6546], ["B", 0.547, 0.5398, 0.1218], ["O", 0.9313, 0.3205, 0.358], ["Ca", 0.328, 0.2303, 0.7934], ["O", 0.7358, 0.8038, 0.836], ["O", 0.407, 0.807, 0.1], ["O", 0.1349, 0.5055, 0.4053], ["O", 0.1436, 0.8263, 0.5479], ["O", 0.6273, 0.5928, 0.7837], ["O", 0.7259, 0.7128, 0.6632], ["O", 0.1861, 0.1205, 0.8869], ["B", 0.6651, 0.9034, 0.8266], ["B", 0.9148, 0.3972, 0.6042], ["O", 0.9503, 0.1412, 0.7735], ["Ca", 0.4855, 0.4948, 0.8669], ["B", 0.0376, 0.1501, 0.2048], ["Ca", 0.0561, 0.9905, 0.8427], ["Ca", 0.138, 0.2674, 0.0028], ["Ca", 0.4182, 0.8561, 0.9229], ["Ca", 0.6713, 0.3471, 0.032], ["Ca", 0.7361, 0.3032, 0.3819], ["Ca", 0.9271, 0.3786, 0.1778], ["O", 0.3487, 0.5498, 0.7416]]}, "run_times": ["r²SCAN and HSE06 on the channel's crystal in our DFT code (4 atoms): 11 s on 16 vCPUs (Intel Xeon).", "melt, quench and vibrations of the glass with PET-MAD, 6 runs (126 atoms): 2,785 to 2,914 s each on 4 vCPUs (AMD EPYC).", "r²SCAN relaxation of the glass in our DFT code, 6 runs (126 atoms): 351 to 1,269 s each on 16 vCPUs (AMD EPYC).", "levels of the glass in our DFT code, once with HSE06 and twice with dielectric-dependent PBE0, 6 runs (126 atoms): 346 to 601 s each on 16 vCPUs (AMD EPYC, Intel Xeon).", "melt and quench of the insulator on the channel with PET-MAD, 10 runs (303 atoms): 808 to 1,700 s each on 16 vCPUs (AMD EPYC, Intel Xeon).", "r²SCAN relaxation of the stack in our DFT code, 10 runs (393 atoms): 502 to 1,156 s each on 16 vCPUs (AMD EPYC, Intel Xeon)."]}